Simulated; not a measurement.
{"formula": "Ag3SbS4", "space_group": "I-42m", "property": "second-order optical susceptibility", "method": {"name": "r²SCAN perturbation theory to third order, for the electrons at low frequency with the ions held", "program": "The DFT code, with our own scripts for the figures over directions", "known_error": "The error of these figures isn't known, since our tests against measurement counted no such run."}, "notes": ["The response has local fields but no excitons, and keeps r²SCAN's own gap, which is about 0.5 eV on its k-mesh, though a mesh can miss the band edges.", "A direction in square brackets is a lattice vector's.", "The values leave out spin–orbit coupling.", "The remaining notes are on the crystal's structure and ground state.", "r²SCAN puts Cu's and Ag's filled d levels too high, so such a compound's gap is typically 0.6 to 1.1 eV too narrow, and can close."], "caution": "Some of these results are doubtful; see the notes after them.", "structure": {"cell": {"a": 5.813, "c": 11.484}, "sites": [["Ag", "2a", 0, 0, 0], ["Ag", "4d", 0, 0.5, 0.25], ["Sb", "2b", 0, 0, 0.5], ["S", "8i", 0.2356, 0.2356, 0.3796]], "relaxed_in": "r²SCAN", "starting_structure": "a calculated one from the Open Quantum Materials Database"}, "values": {"powder_d_pm_per_V": null, "largest_d_with_pump_and_harmonic_polarised_alike_pm_per_V": null}, "ground_state": {"method": "r²SCAN", "program": "dft", "energy_above_hull_meV_per_atom": 14, "magnetic_order": "none"}, "notes_on_the_results": {"notes": ["This run failed a check, so its figures are only in these notes, as calculated, and aren't given as values. In r²SCAN the least direct gap is only 0.50 eV, under our limit of 0.7 eV, below which a response of third order depends strongly on the gap, and may not be converged.", "d = χ⁽²⁾/2 in pm/V, with x, y and z along a, b and c: d₁₄ = −88.6, and symmetry gives the rest.", "Kurtz and Perry's root mean square over orientations, as for a powder, is 74.8 pm/V. With the pump and its harmonic polarised alike, d reaches 102 pm/V, along [221].", "The electrons' refractive index at low frequency is 2.924 for light polarised across c and 2.968 along it. Miller's ratio, the powder's d over the cube of the mean susceptibility of 7.64, is 0.168 pm/V. The run bounds its own numerical error at 0.07 pm/V in an entry of d."]}, "run_times": {"this_property": ["r²SCAN DFPT Raman tensors and χ⁽²⁾ with their ground state (8 atoms, 4×4×4 k-mesh, 9×9×9 k-mesh for the density and further k-points of its own for the field's response): 13 min on 16 vCPUs (AMD EPYC)."]}}